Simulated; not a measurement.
{"formula": "YTaO4", "space_group": "P2/c", "property": "point defect", "of": {"defect": "Ni on Ta's site"}, "method": {"name": "r²SCAN supercell at one k-point, searched from several starting structures in PBEsol, corrected for its size, and set against HSE06's band edges", "program": "VASP 6.6.1, with our DFT code for the band edges and the permittivity, and pydefect 0.10.1 for the correction", "known_error": "Twenty-nine levels of Ti to Cu, nearly all in tetrahedral semiconductors, were 0.2 eV from measured ones on average, but both in gaps of over 3.5 eV were 0.8 too high; formation energies were 0.5 eV off for Schottky and Frenkel pairs, nearly all in halides, and a like calculation of neutral oxygen vacancies was 0.8 eV off."}, "notes": ["Charges from +3 to −4 were calculated, in a supercell of 72 atoms whose images lie 9.5 Å apart. There, at one mean-value k-point, away from Γ, VASP relaxed 37 defect structures with PBEsol, and then, with r²SCAN, the best at each charge that the defect held. A relaxation stops, often at its first step in the second functional, once it is predicted to gain under 4 meV more in the first or 8 meV in the second, and that gain is counted. One that runs out of steps may have up to 50 meV left. The size correction (after Kumagai and Oba) uses a static permittivity of 13 to 21 by axis.", "The band edges are HSE06's, by our DFT code, 5.7 eV apart. Aligned by the mean electrostatic potential, HSE06's valence-band top lies 0.73 eV below r²SCAN's, and its conduction-band bottom 0.38 eV above r²SCAN's, whose gap is 4.56 eV with the supercell's settings. These values leave out spin–orbit coupling, which narrows the ground state's gap by 0.03 eV. Unless it is said below, a deep level stays put while those edges move, so its depth changes by that edge's shift.", "Where Ni has a partly filled d or f shell, its levels are less sure, since r²SCAN misplaces such a shell.", "Only the nearest neighbours are listed, so longer bonds may be left out.", "The remaining notes are on the crystal's structure and ground state.", "In a wide-gap oxide of Ti, V, Nb, Ta, Mo or W, the gap in r²SCAN is typically 0 to 15% below the measured edge of absorption, by our tests."], "caution": "Some of these results are doubtful; see the notes after them.", "values": {"stable_charges": null, "transition_levels": null, "formation_energy_with_fermi_level_at_valence_band_top_eV": null, "formation_energy_with_fermi_level_in_mid_gap_eV": null}, "structure": {"cell": {"a": 5.115, "b": 5.459, "c": 5.305, "beta": 96.46}, "sites": [["Y", "2e", 0, 0.234, 0.25], ["Ta", "2f", 0.5, 0.6947, 0.25], ["O", "4g", 0.2512, 0.0841, 0.5994], ["O", "4g", 0.2683, 0.4367, 0.9925]], "relaxed_in": "r²SCAN", "starting_structure": "a measured one from the Crystallography Open Database"}, "ground_state": {"method": "r²SCAN", "program": "our DFT code", "energy_above_hull_meV_per_atom": 0, "magnetic_order": "none"}, "notes_on_the_results": {"notes": ["The defect's levels aren't settled, since at a charge of −4 a run didn't finish or didn't settle.", "The study goes on without counting those runs of the defect, so none of the numbers below is settled. That leaves no calculated state at a charge of −4, though one there may be stable. It may lie far lower, so any formation energy below may be far too high, and any charge beyond those that were calculated is a guess. As the Fermi level rises through the gap, the defect's charge goes from +2 to +1, then 0, then −1, then −2, then −3. (+2/+1) lies 0.80 eV above the valence-band top and 4.87 eV below the conduction-band bottom. (+1/0) isn't settled: it comes out 1.38 eV above the valence-band top and 4.29 eV below the conduction-band bottom, but would move towards the trapped hole's level by as much as that one is too deep. The crossing (+1/−1) doesn't depend on that, and lies 1.58 eV above the valence-band top. (0/−1) lies 1.78 eV above the valence-band top and 3.89 eV below the conduction-band bottom: its hole traps itself on a single O (one with 1 Ni and 2 Y neighbours). That comes from the closed shell's own orbital, counted from the band edge, which avoids the self-interaction that spreads such a carrier. This level moves with that edge, so HSE06's shift is no part of its depth. (−1/−2) lies 2.35 eV above the valence-band top and 3.33 eV below the conduction-band bottom. (−2/−3) lies 3.19 eV above the valence-band top and 2.49 eV below the conduction-band bottom.", "At a charge of −3, with two unpaired electrons and 86% of the atoms' spin on one Ni, it has 6 O at 1.97 to 2.31 Å, where Ta had 6 O at 1.87 to 2.21 Å. At a charge of −2, with three unpaired electrons and 68% of the atoms' spin on one Ni, it has 6 O at 1.88 to 2.37 Å, where Ta had 6 O at 1.87 to 2.21 Å. At a charge of −1, it has 6 O at 1.88 to 2.01 Å, where Ta had 6 O at 1.87 to 2.21 Å. At a charge of +1, it has 6 O at 1.87 to 1.91 Å, where Ta had 6 O at 1.87 to 2.21 Å, and lies 0.4 Å off the site, and 2 O atoms have moved 0.7 Å off their sites. At a charge of +2, with three unpaired electrons and 64% of the atoms' spin on one Ni and one O, it has 5 O at 1.80 to 1.91 Å, where Ta had 6 O at 1.87 to 2.21 Å (of which 1 O is now 2.52 Å away), and lies 0.8 Å off the site, and one O atom has moved 1.5 Å off its site. At a charge of 0 the defect has the trapped hole. 66% of its orbital is on one O, with 19% on one Ni nearby. The O's bond to Ni, of 1.88 Å, shortens by 0.09 Å, and its 2 bonds to Y, of 2.20 to 2.35 Å, lengthen by between 0.20 and 0.29 Å. The O moves 0.21 Å relative to those neighbours.", "Formation energy, not settled: 1.54 eV with the Fermi level in mid-gap (0.90 eV at the valence-band top and −6.62 eV at the conduction-band bottom), under the conditions of growth that favour the defect most, with chemical potentials, counted from the elements at 0 K, of −1.23 eV for Ni and −8.88 eV for Ta, in equilibrium with O₂ gas at 1000 K and 1 bar, solid Y₃TaO₇ from the Materials Project and solid NiO from the Materials Project. Where the energy is below zero, the defect would form until it had moved the Fermi level.", "At a charge of −3 the defect can capture a hole from the valence-band top, which frees 3.19 eV. Its luminescence isn't settled, since its levels aren't, so these numbers are only for information. The atoms then move, by 2.0 amu^½ Å in mass-weighted distance, and give 0.78 eV to phonons, so the emission peaks at 2.40 eV. Of that relaxation, 0.31 eV is the correction for the cell's size, mostly for the ions' polarisation beyond it. The motion and its forces are only those within the cell. By the forces that set off that motion, the phonons' mean energy is 62 meV, and so the Huang–Rhys factor is 13. That makes the band 0.52 eV wide at half its height in the cold, and 0.57 eV at 300 K. The two states' parabolas cross 1.8 eV up, which is the classical barrier to capture without light. Any error in HSE06's gap passes into these energies."]}, "run_times": {"this_property": ["Our DFT code, r²SCAN single point (12 atoms, 72 k-points): 7 s on 4 vCPUs (AMD EPYC).", "Our DFT code, HSE06 single point with band energies (12 atoms, 40 k-points, bands at 4 k-points): 84 s on 16 vCPUs (Intel Xeon).", "Our DFT code, r²SCAN single point with band energies (12 atoms, 126 k-points, bands at 4 k-points): 8 s on 4 vCPUs (AMD EPYC).", "Our DFT code, r²SCAN DFPT Γ-point phonons, permittivity and Born charges with their ground state (12 atoms, 72 k-points, further k-points of its own for the field's response): 16 s on 16 vCPUs (AMD EPYC).", "pydefect, finite-size charge corrections, 54 runs: 1 to 3 s each on 4 vCPUs, summing to 2.0 min.", "Its runs, timed or not, include those on the perfect crystal, and any on an element, but not those behind its hull of competing phases."]}}